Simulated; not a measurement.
{"formula": "C12H12N6O2", "space_group": "P2_1/c", "property": "relaxed structure and formation energy", "method": {"name": "r²SCAN+rVV10", "program": "dft", "known_error": "On molecular and organic crystals with hydrogen in our tests, none with a Hubbard U, it put 14 formation energies 0.1 eV per atom below their measured enthalpies, and made volumes 5% too small, on average. Its competing phases and elements may have used any of our builds. Put on one zero, their energies agreed within 0.13 meV per atom in nine of ten, but about one magnetic run in fifty ended in another state."}, "notes": ["The hull is built from a list of measured and predicted phases of these elements, in the same method. Most of those were relaxed by a learned potential and then loosely by DFT, which in a few left the potential's cell as it was.", "The formation energy leaves out zero-point energy, which matters with so much hydrogen.", "The cohesive energy is relative to free atoms, and not to free molecules.", "An organic compound can lie far above the hull and still keep, since its bonds change only over high barriers.", "The groups are judged by their atoms' distances, and leave out bonds to metals.", "A label such as C1 counts that element's sites, in the structure's order.", "The formation energy is relative to graphite, H₂ molecules, O₂ molecules and N₂ molecules.", "Our list of phases has no other structure of this formula, so none was compared.", "In a crystal of molecules, the gap in r²SCAN+rVV10 was typically 35 to 45% narrower than by G₀W₀ in our tests."], "structure": {"cell": {"a": 4.687, "b": 16.303, "c": 8.327, "beta": 113.86}, "sites": [["C", "4e", 0.0613, 0.0875, 0.1752], ["C", "4e", 0.081, 0.5359, 0.485], ["C", "4e", 0.0945, 0.0882, 0.6393], ["C", "4e", 0.198, 0.7162, 0.7945], ["C", "4e", 0.2245, 0.1339, 0.7948], ["C", "4e", 0.3344, 0.6709, 0.9477], ["H", "4e", 0.0964, 0.5913, 0.2577], ["H", "4e", 0.091, 0.1498, 0.1353], ["H", "4e", 0.2169, 0.0369, 0.6137], ["H", "4e", 0.3168, 0.7313, 0.2696], ["H", "4e", 0.286, 0.0634, 0.2638], ["H", "4e", 0.5638, 0.687, 0.0447], ["O", "4e", 0.4919, 0.6181, 0.5726], ["N", "4e", 0.083, 0.1977, 0.8279], ["N", "4e", 0.1866, 0.6073, 0.9805], ["N", "4e", 0.3506, 0.549, 0.6098]], "relaxed_in": "r²SCAN+rVV10", "before_relaxation": {"source": "a measured one from the Crystallography Open Database", "space_group": "P2_1/c", "cell": {"a": 4.74, "b": 17.141, "c": 8.633, "beta": 114.86}, "sites": [["C", "4e", 0.073, 0.0856, 0.1667], ["C", "4e", 0.0778, 0.5355, 0.4885], ["C", "4e", 0.1075, 0.0889, 0.639], ["C", "4e", 0.1683, 0.7133, 0.8082], ["C", "4e", 0.2408, 0.1326, 0.7868], ["C", "4e", 0.3048, 0.6705, 0.9551], ["H", "4e", 0.0538, 0.5864, 0.271], ["H", "4e", 0.0949, 0.1378, 0.1326], ["H", "4e", 0.212, 0.0455, 0.6248], ["H", "4e", 0.2719, 0.7431, 0.2942], ["H", "4e", 0.2744, 0.065, 0.238], ["H", "4e", 0.4983, 0.6856, 0.0373], ["O", "4e", 0.4771, 0.6168, 0.5799], ["N", "4e", 0.1082, 0.1947, 0.8158], ["N", "4e", 0.1677, 0.6081, 0.9829], ["N", "4e", 0.3422, 0.5482, 0.6113]]}}, "values": {"formation_energy_eV_per_atom": 0.002, "energy_above_hull_meV_per_atom": 353, "cohesive_energy_eV_per_atom": 4.84, "band_gap_eV": 3.03, "gap_is_direct": false, "least_direct_gap_eV": 3.05, "density_g_per_cm3": 1.55, "volume_Å3_per_atom": 9.09, "magnetic_order": "none", "covalent_groups_of_non_metals_per_formula_unit": {"C12H12N6O2": 1}, "dimensions_of_bonding": 0, "is_polar": false, "nearest_neighbours_Å": {"C–H": 1.08, "C–N": 1.29, "C–O": 1.37}, "neighbours": {"C1": "3 H at 1.09 Å and 1 C at 1.49 Å", "C2": "1 N at 1.29 Å and 2 C at 1.47 and 1.49 Å", "C3, C4 and C6": "1 H at 1.08 to 1.09 Å, 1 N at 1.33 to 1.34 Å and 1 C at 1.39 to 1.40 Å (N–C–C 120 to 122°)", "C5": "1 N at 1.32 Å, 1 O at 1.37 Å and 1 C at 1.40 Å", "H1, H2, H3, H4, H5 and H6": "1 C at 1.08 to 1.09 Å", "O": "1 C at 1.37 Å and 1 N at 1.40 Å (C–O–N 111°)", "N1 and N2": "2 C at 1.32 to 1.34 Å (116 to 118° apart)", "N3": "1 C at 1.29 Å and 1 O at 1.40 Å (C–N–O 111°)"}, "lowest_mixture_of_other_formulas": [{"formula": "NH4CH2O2N", "space_group": "Ibam", "share_of_atoms": 0.344, "formation_energy_eV_per_atom": -0.731, "structure_is_from": "the Materials Project"}, {"formula": "C", "share_of_atoms": 0.297}, {"formula": "C3H6N6", "space_group": "P2_1/c", "share_of_atoms": 0.234, "formation_energy_eV_per_atom": -0.23}, {"formula": "NH3", "space_group": "P2_13", "share_of_atoms": 0.125, "formation_energy_eV_per_atom": -0.365, "structure_is_from": "the Materials Project"}], "energy_above_that_mixture_meV_per_atom": 353}, "measured": ["Measured at 298 K: a = 4.740 Å, b = 17.141 Å, c = 8.633 Å and β = 114.86° (Yang and Shi, Acta Crystallographica E, 2008; COD 2219657). The relaxed volume is 8.6% smaller. In the measured cell, the relaxed fractional coordinates put every atom but H within 0.23 Å of its measured place, and every H within 0.42 Å. A measured place of H is often rough, above all where it was found with X-rays, which hardly see H and put it too near the atom that it is bonded to."], "notes_on_the_results": {"notes": ["DFT reaches this structure both by itself and after a learned potential has taken the relaxation's first steps. No distortion of lower symmetry was looked for, except any that an order of spins or orbitals brings, so the crystal may be unstable against one.", "Its volume ends 9% smaller than in the measured structure from which it began. The calculation leaves out thermal and zero-point expansion.", "The strongest bonds, judged by their lengths, form separate C₁₂H₁₂O₂N₆ groups, and the shortest contact between those is H–N at 2.44 Å. Between atoms other than H it is C–O at 3.15 Å.", "No moments survive from a start with parallel spins.", "The band gap is indirect, from a point near k = (0.37, 0, −0.69) to the zone-boundary point k = (0.5, 0, 0). At their nearest, the two edges' k-points lie 0.25 Å⁻¹ apart. The least direct gap lies at the zone-boundary point k = (0.5, 0, 0). Here k is in the reciprocal axes of the conventional cell."]}, "run_times": {"relaxation_and_ground_state": ["The learned potential PET-MAD, first guess at the structure, which DFT may not use (64 atoms): 38 s on 4 vCPUs (AMD EPYC).", "r²SCAN+rVV10 single point, 2 runs (64 atoms, 18 k-points, spin-polarised): 8 s each on 16 vCPUs (AMD EPYC).", "r²SCAN+rVV10 relaxation, 4 runs (64 atoms): from 14 s (10 k-points, 15 steps) to 31 s (18 k-points, 15 steps) on 16 vCPUs, summing to 84 s.", "r²SCAN+rVV10 single point with band energies, 2 runs (64 atoms, 16 k-points): 25 s (bands at 52 k-points) and 29 s (bands at 26 k-points) on 16 vCPUs (Intel Xeon).", "Together these used 44 vCPU-minutes."]}}